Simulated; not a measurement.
{"material": "amorphous Si₆₇La₁₉Al₁₄ oxynitride with 60% N", "nominal_atomic_percent": {"Al": 5.81, "La": 7.88, "N": 35.12, "O": 23.41, "Si": 27.78}, "how_its_cells_were_made": "The learned potential PET-MAD-S 1.6 cooled 6 melts of about 101 atoms (starting temperature 3700 to 4200 K) at 81 to 92 K/ps, with its pressure corrected to DFT's, to 45% of their starting temperature, and then to 300 K in a few ps. VASP, in r²SCAN+rVV10 without spin, then relaxed each glass's atoms and volume at 0 K. Springs kept the hot anions from pairing. So fast a quench leaves more disorder than a real glass has, and the composition may really crystallise or unmix.", "cell": "Number 4 of 6. One cell's values scatter about the glass's.", "atoms_in_the_cell": {"Al": 6, "La": 8, "N": 36, "O": 25, "Si": 29}, "structure": {"method": "A learned potential's quench, last relaxed in r²SCAN+rVV10 by our DFT code.", "cubic_cell_side_angstrom": 10.997, "positions_angstrom": {"Al": [[7.28, 3.62, 0.86], [3.6, 5.37, 6.75], [4.78, 10.56, 1.96], [4.36, 2.58, 1.92], [9.32, 7.72, 7.87], [10.46, 0.59, 8.8]], "La": [[9.52, 10.05, 4.15], [9.18, 4.34, 6.76], [2.53, 10.35, 10.85], [2.23, 4.85, 3.78], [5.47, 7.16, 1.88], [7.96, 0.1, 1.1], [6.21, 6.62, 7.12], [5.14, 2.11, 9.8]], "N": [[8.55, 4.34, 10.3], [2.54, 8.94, 7.04], [0.48, 4.11, 0.22], [4.19, 6.27, 0.2], [7.96, 2.68, 8.22], [7.27, 2.04, 10.86], [4.14, 2.75, 3.88], [1.72, 6.32, 10.26], [10.72, 9.04, 6.38], [10.4, 0.55, 2.01], [2.91, 3.78, 1.59], [10.1, 6.32, 0.62], [2.28, 0.57, 3.4], [9.08, 8.91, 0.75], [3.42, 9.39, 1.85], [4.62, 1.02, 0.91], [9.5, 0.59, 7.17], [10.93, 0.72, 4.71], [10.14, 7.59, 4.18], [1.46, 1.55, 0.53], [1.05, 0.35, 7.42], [1.48, 7.24, 4.99], [3.7, 0.07, 8.55], [7.53, 0.83, 3.45], [1.34, 6.6, 2.25], [9.9, 1.77, 10.13], [5.43, 3.82, 0.92], [0.55, 2.95, 2.87], [7.32, 6.67, 0.13], [2.2, 4.53, 6.11], [10.99, 10.58, 10.26], [8.99, 3.8, 1.73], [0.04, 2.86, 6.6], [3.59, 8.53, 9.6], [5.33, 8.92, 7.35], [6.34, 9.65, 2.45]], "O": [[3.32, 0.98, 5.94], [9.13, 2.86, 4.33], [7.36, 1.91, 5.89], [0.95, 9.24, 3.21], [4.74, 5.34, 3.51], [0.88, 4.36, 8.53], [3.99, 6.88, 5.82], [2.54, 2.49, 7.91], [10.29, 6.54, 6.83], [8.01, 6.02, 5.19], [10.09, 5.1, 3.82], [8.18, 6.84, 2.58], [6.68, 3.52, 3.98], [3.74, 6.11, 8.34], [7.93, 8.58, 7.15], [5.1, 4.51, 6.02], [0.75, 8.45, 0.38], [6.24, 5.15, 8.99], [4.83, 0.19, 3.89], [6.93, 0.1, 7.73], [3.27, 9.12, 4.47], [6.91, 9.96, 5.27], [8.36, 6.32, 8.44], [10.14, 8.38, 9.2], [3.11, 4.01, 10.09]], "Si": [[3.36, 6.87, 9.8], [6.4, 10.61, 3.84], [10.38, 9.04, 10.65], [2.51, 9.83, 3.18], [7.62, 2.24, 4.34], [1.4, 3.06, 1.24], [10.89, 0.95, 0.37], [7.96, 1.31, 7.29], [8.48, 2.64, 9.81], [8.67, 7.26, 0.96], [6.73, 9.68, 6.93], [1.45, 3.56, 7.2], [2.76, 0.95, 7.47], [1.07, 9.7, 7.01], [2.9, 8.03, 5.6], [3.96, 4.63, 0.46], [8.97, 6.35, 3.92], [10.83, 1.24, 6.29], [5.18, 4.06, 4.42], [3.93, 9.37, 8.18], [0.8, 6.82, 0.65], [7.54, 5.69, 9.77], [1.55, 4.67, 9.96], [3.58, 1.23, 4.36], [0.57, 1.17, 3.19], [9.85, 4.64, 0.46], [10.95, 7.5, 5.72], [0.76, 7.62, 3.41], [9.93, 3.61, 3.12]]}}, "density": {"method": "The volume that VASP's r²SCAN+rVV10 gave after the learned potential's quench.", "known_error": "It was 4% from the measured density (root mean square) in 45 oxide glasses and dense films.", "g_per_cm3": 3.74}, "thermal_conductivity": {"method": "Calculated by the harmonic theory of Allen and Feldman, in r²SCAN+rVV10 without spin, by our plane-wave PAW DFT code. That relaxed the cell's atoms again at its volume, to 0.003 eV/Å, and found its force constants by perturbation theory, at 500 eV and Γ. They were interpolated to 4×4×4 wavevectors, with the long-ranged forces of the Born charges. A mode's diffusivity sums its couplings to the others by the heat flux, and we gave that sum's delta function a Gaussian's standard deviation of 1.5 meV, which is four spacings of the lower half of the modes. The modes have Bose–Einstein statistics, and the structure is frozen at every temperature. Anharmonicity, the long free paths of sound waves, any electrons' heat and a film's interfaces are left out.", "known_error": "It usually reads low, and it failed its check on films. For about 55 bulk oxide glasses at room temperature, it gave a median 0.8 of the measured value, and 0.65 to 1.1 for eight in ten. About a quarter of those were measured as diffusivities, which we multiplied by our own heat capacities. For 19 oxide and nitride films the median was 0.8 too, but that range was 0.5 to 1.6, and it predicted the changes between one laboratory's films no better than assuming none. In–Zn and In–Ga–Zn oxides read 0.45 to 0.75, and no oxide of Hf or Zr could be checked. Other temperatures are nearly unchecked, and the cold values can be much lower still, as Si₃N₄'s was at 100 K.", "at_300_k_w_per_m_k": 0.889, "along_x_y_and_z_at_300_k_w_per_m_k": [0.799, 0.945, 0.925], "by_temperature_w_per_m_k": {"100 K": 0.378, "150 K": 0.567, "200 K": 0.707, "250 K": 0.811, "300 K": 0.889, "400 K": 0.996, "500 K": 1.06, "600 K": 1.1}}, "dielectric_response": {"method": "Perturbation theory in r²SCAN+rVV10 by our DFT code, on a shifted 2×2×2 mesh, with the ions' part from the harmonic modes at Γ. One soft mode can dominate that part in a cell.", "known_error": "These weren't themselves checked against measurements. In 356 oxide cells both constants were a median 2% above those of a method in VASP, whose static constant erred by about 25% against measured oxides. That one was 1.6 to 1.8 times too high for five of nine films with much La or Zr, and only 0.4 to 0.6 of the four highest measured constants, those of Nb₂O₅, SrTa₂O₆, LaLuO₃ and a bismuth borate.", "electronic_dielectric_constant": 3.82, "static_dielectric_constant": 12.1, "mean_born_charges_e": {"Al": 2.62, "La": 3.94, "N": -2.45, "O": -2.06, "Si": 3.2}}, "run_times": ["r²SCAN+rVV10 relaxation, perturbation theory with a field and Allen–Feldman sums in our DFT code (104 atoms): 407 s on 16 vCPUs (AMD EPYC)."]}